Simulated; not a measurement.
{"formula": "CdSb6S8I4", "space_group": "P-1", "property": "Mössbauer parameters", "of": {"nucleus": "121Sb"}, "method": {"name": "r²SCAN+rVV10", "program": "dft", "known_error": "In our tests its isomer shifts missed 16 measured ones by 0.5 mm/s on average, and its quadrupole couplings missed 83 measured ones of various elements, three of them Sb's, by 10% in the median."}, "notes": ["The parameters are for atoms at rest. Velocities are for the γ ray of 37.13 keV. The coupling is eQVzz, for the ground level's tabulated quadrupole moment Q of −543 mb (Stone, IAEA, INDC(NDS)-0833, 2021). A site's number counts its element's sites in the structure's order.", "The isomer shift is against InSb, from the density at the nucleus by a straight line that is fitted to the measured shifts of 16 sites. In our tests that line put InSb itself at +0.47 mm/s, and not at zero. How well it ranks similar crystals hasn't been tested.", "Spin–orbit coupling is left out, which can move the gradients at and beside Sb and I. In our tests it moved some heavy elements' by next to nothing, and Bi's in Bi₂Se₃ by over half.", "The remaining notes are on the crystal's structure and ground state.", "The gap in r²SCAN+rVV10 is typically 20 to 30% too narrow, by our tests.", "With spin–orbit coupling a gap in r²SCAN+rVV10 is usually too narrow, so it needn't be nearer the real one than the gap without."], "structure": {"cell": {"a": 7.324, "b": 8.867, "c": 8.924, "alpha": 90.83, "beta": 71.47, "gamma": 84.34}, "sites": [["Cd", "1a", 0, 0, 0], ["Sb", "2i", 0.2197, 0.706, 0.2151], ["Sb", "2i", 0.2411, 0.0689, 0.5627], ["Sb", "2i", 0.248, 0.3572, 0.8528], ["S", "2i", 0.0844, 0.689, 0.9815], ["S", "2i", 0.0881, 0.9895, 0.2763], ["S", "2i", 0.0963, 0.3565, 0.6106], ["S", "2i", 0.341, 0.072, 0.8112], ["I", "2i", 0.348, 0.7148, 0.541], ["I", "2i", 0.349, 0.3343, 0.1557]], "relaxed_in": "r²SCAN+rVV10", "starting_structure": "a measured one from the Crystallography Open Database"}, "values": {"sites": {"Sb1": {"isomer_shift_mm_per_s": -5.64, "quadrupole_coupling_mm_per_s": 9.76, "Vzz_1e21_V_per_m2": -22.3, "asymmetry": 0.12, "Vzz_axis": "at 31° to its shortest bond (to S)"}, "Sb2": {"isomer_shift_mm_per_s": -5.93, "quadrupole_coupling_mm_per_s": 8.87, "Vzz_1e21_V_per_m2": -20.2, "asymmetry": 0.13, "Vzz_axis": "at 36° to its shortest bond (to S)"}, "Sb3": {"isomer_shift_mm_per_s": -5.92, "quadrupole_coupling_mm_per_s": 8.98, "Vzz_1e21_V_per_m2": -20.5, "asymmetry": 0.16, "Vzz_axis": "at 32° to its shortest bond (to S)"}}, "mean_isomer_shift_mm_per_s": -5.83}, "ground_state": {"method": "r²SCAN+rVV10", "program": "dft", "energy_above_hull_meV_per_atom": 0, "magnetic_order": "none"}, "notes_on_the_results": {"notes": ["By Löwdin's projections, Sb1's valence shell holds 1.86 s and 2.43 p electrons, of which the p orbital along the axis of Vzz holds 0.93 electrons, and the two across it 0.75 each on average; Sb2's valence shell holds 1.87 s and 2.40 p electrons, of which the p orbital along the axis of Vzz holds 0.91 electrons, and the two across it 0.74 each on average; Sb3's valence shell holds 1.87 s and 2.40 p electrons, of which the p orbital along the axis of Vzz holds 0.91 electrons, and the two across it 0.75 each on average. These counts move charge from anions to cations, so they compare only between sites with like neighbours, and to about 0.03 electron. In our tests an imbalance of under 0.2 electron followed the gradient poorly. In a few test crystals an s electron was worth about −19 mm/s of shift, and a p electron +1."]}, "run_times": {"this_property": ["r²SCAN+rVV10 single point with electric field gradients (19 atoms, 72 k-points): 20 s on 16 vCPUs (AMD EPYC).", "r²SCAN+rVV10 single point (19 atoms, 72 k-points): 35 s on 16 vCPUs (AMD EPYC).", "Together these used 15 vCPU-minutes."]}}